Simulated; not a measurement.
{"formula": "La6ScMg", "space_group": "P4/mmm", "property": "magnetic moments under pressure", "method": {"name": "r²SCAN, from cells of slightly less and more volume with the shape and atoms relaxed, at 0 K", "program": "dft", "known_error": "In our tests of r²SCAN on three strongly magnetic metals, the net moment's fall with pressure was within 12% of the measured one in two of them, but three times too small in YFe₂, and in 29 crystals whose d ln m/d ln V was 1 or more, another meta-GGA found no magnetic order in half, and typically differed by a factor of two in the rest."}, "caution": "The crystal's structure or ground state is in some doubt; see the notes after the results.", "structure": {"cell": {"a": 5.164, "c": 10.366}, "sites": [["La", "1a", 0, 0, 0], ["La", "1b", 0, 0, 0.5], ["La", "4i", 0, 0.5, 0.2477], ["Sc", "1c", 0.5, 0.5, 0], ["Mg", "1d", 0.5, 0.5, 0.5]], "relaxed_in": "r²SCAN", "starting_structure": "a calculated one from the Alexandria database"}, "values": {"log_moment_slope_with_log_volume": 3.81, "hydrostatic_bulk_modulus_GPa": 26.5}, "ground_state": {"method": "r²SCAN", "program": "dft", "energy_above_hull_meV_per_atom": 40, "magnetic_order": "antiferromagnetic"}, "notes_on_the_results": {"notes": ["With 2% less and more volume (steps of 0.02 in ln V), and the shape and atoms relaxed, in the same magnetic order, the pressure changes by +0.55 and −0.51 GPa, which is a bulk modulus of 26.5 GPa. Each 1% of volume changes a by 0.32% and c by 0.35%.", "The integral of the spin density's size, which is 0.46 μB per atom, changes by −7.72% when squeezed and by +7.50% when stretched, so d ln m/d ln V is 3.81.", "The remaining notes are on the crystal's structure and ground state.", "Only some starts reach its moments, and DFT often gives such a metal moments that the real one lacks, so this one's may not be real."]}, "run_times": {"this_property": ["r²SCAN relaxation in a fixed cell, 5 runs (16 atoms, 200 k-points, spin-polarised): from 2.1 min (1 step) to 3.1 min (2 steps) on 16 vCPUs (Intel Xeon), summing to 13 min."]}}